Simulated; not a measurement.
{"material": "amorphous Hf₀.₈Ta₀.₂O₁.₂₈N₀.₅₅ on 4H-SiC", "family": "amorphous insulators on GaN and silicon carbide", "design": {"channel": "4H-SiC", "host": "Hf", "guest": "Ta", "share": 0.2, "nitrogen": 0.3}, "what": "one periodic stack of amorphous Hf₀.₈Ta₀.₂O₁.₂₈N₀.₅₅ and 4H-SiC(0001), with two interfaces", "formula": "Hf28Ta7C120H24N23O51Si120", "method": "Quenched from the melt with the learned potential PET-MAD, and partly relaxed in r²SCAN with the channel's inner planes held. The barriers use this stack's line-up, HSE06 edges for the channel, and dielectric-dependent PBE0 edges for the vibrating glass. The channel is two mirrored halves, whose backs are capped with hydrogen and face each other across a gap.", "check_against_measurements": {"summary": "Barriers for holes were compared with 18 photoemission values from three groups, mostly of simple oxides on GaN. A change of insulator within one group's values was 0.63 eV off, against 1.03 eV for predicting no change, but among the metal oxides alone it was hardly better than predicting no change. Barriers for electrons failed the same check (1.6 eV off, no better than no change), and oxynitrides, the interface's own dipole and the other properties are unchecked.", "properties": {"barrier for holes": {"bar": "missed, with an error in a change of 0.63 eV, where 0.5 was allowed and predicting no change gives 1.03", "least_change_taken_as_resolved": "0.65 eV"}}, "failed": {"barrier for electrons": "an error in a change of 1.63 eV, against a bar of 0.50 and 1.60 for predicting no change"}}, "known_limit": "Against 12 measured cases on GaN and SiC, ten of this method's conduction edges were within about 0.8 eV, as often high as low. MgO's was about 3 eV too low, and that of an oxide of Al and Ti 1.5 eV too high. So a change in the barrier for electrons between insulators was no better than predicting none.", "caveats": ["By our own rule, a cell is partly crystallised if its cations' strongest Bragg peak is over half a perfect crystal's. Glassy ones have 0.15 to 0.4 of it, and some lie between.", "The hybrid's gaps of these glasses can miss those of real films by about 2 eV either way. Silica's is 9.9 eV against a measured 8.9 (Afanas'ev and Stesmans, 2000), and MgO's barriers on GaN are 2.3 eV for holes and 0.1 for electrons, against a measured 1.2 and 2.8 (Supardan and colleagues, 2019)."], "against_photoemission": "This very pair wasn't compared. In the check's HfO₂ on 4H-SiC, the insulator's conduction edge over the channel's valence edge is 0.23 eV above one group's measured value, and the barrier for holes is 0.57 eV above one group's measured value. Nitrogen moves the valence edge, and this design may miss by another amount.", "quench_ps": 13.8, "partly_crystallised": false, "strongest_bragg_peak_of_the_cations": 0.251, "barriers_ev": {"electrons": 0.079, "holes": 0.897}, "r2scan_gap_at_one_k_point_ev": 2.611, "largest_force_left_ev_angstrom": 0.036, "structure_from_learned_potential": {"lattice_angstrom": [[9.228, 5.328, 0.0], [-9.228, 5.328, 0.0], [0.0, 0.0, 44.044]], "sites_fractional": [["Si", 0.9935, 0.501, 0.6234], ["Si", 0.167, 0.8359, 0.6221], ["Si", 0.001, 0.0059, 0.6222], ["Si", 0.1663, 0.3389, 0.6227], ["Si", 0.3305, 0.6692, 0.622], ["Si", 0.3356, 0.1734, 0.6247], ["Si", 0.5007, 0.5051, 0.6206], ["Si", 0.6684, 0.8365, 0.6227], ["Si", 0.4994, 0.001, 0.6214], ["Si", 0.6643, 0.3373, 0.6207], ["Si", 0.8348, 0.6717, 0.6229], ["Si", 0.8331, 0.1726, 0.6213], ["C", 0.163, 0.6677, 0.6081], ["C", 0.3336, 0.0043, 0.6092], ["C", 0.1682, 0.1711, 0.6091], ["C", 0.3332, 0.5036, 0.6079], ["C", 0.5005, 0.8344, 0.6083], ["C", 0.4986, 0.3366, 0.6074], ["C", 0.6686, 0.6717, 0.6082], ["C", 0.8332, 0.0039, 0.6081], ["C", 0.6652, 0.1698, 0.6076], ["C", 0.8313, 0.5041, 0.608], ["C", 0.001, 0.8382, 0.6085], ["C", 0.9991, 0.3372, 0.6078], ["Si", 0.1657, 0.6665, 0.5653], ["Si", 0.3332, 0.001, 0.5655], ["Si", 0.1672, 0.1674, 0.5656], ["Si", 0.333, 0.5004, 0.565], ["Si", 0.5002, 0.8332, 0.5651], ["Si", 0.4993, 0.3334, 0.5648], ["Si", 0.6672, 0.6677, 0.565], ["Si", 0.8333, 0.0006, 0.565], ["Si", 0.6665, 0.1673, 0.5647], ["Si", 0.8332, 0.501, 0.5651], ["Si", 0.0002, 0.8341, 0.5653], ["Si", 0.9999, 0.334, 0.5651], ["C", 0.1667, 0.5, 0.5509], ["C", 0.3333, 0.8333, 0.5509], ["C", 0.1667, 1.0, 0.5509], ["C", 0.3333, 0.3333, 0.5509], ["C", 0.5, 0.6667, 0.5509], ["C", 0.5, 0.1667, 0.5509], ["C", 0.6667, 0.5, 0.5509], ["C", 0.8333, 0.8333, 0.5509], ["C", 0.6667, 1.0, 0.5509], ["C", 0.8333, 0.3333, 0.5509], ["C", 0.0, 0.6667, 0.5509], ["C", 0.0, 0.1667, 0.5509], ["Si", 0.1667, 0.5, 0.5079], ["Si", 0.3333, 0.8333, 0.5079], ["Si", 0.1667, 1.0, 0.5079], ["Si", 0.3333, 0.3333, 0.5079], ["Si", 0.5, 0.6667, 0.5079], ["Si", 0.5, 0.1667, 0.5079], ["Si", 0.6667, 0.5, 0.5079], ["Si", 0.8333, 0.8333, 0.5079], ["Si", 0.6667, 1.0, 0.5079], ["Si", 0.8333, 0.3333, 0.5079], ["Si", 0.0, 0.6667, 0.5079], ["Si", 0.0, 0.1667, 0.5079], ["C", 0.1667, 0.6667, 0.4935], ["C", 0.3333, 0.0, 0.4935], ["C", 0.1667, 0.1667, 0.4935], ["C", 0.3333, 0.5, 0.4935], ["C", 0.5, 0.8333, 0.4935], ["C", 0.5, 0.3333, 0.4935], ["C", 0.6667, 0.6667, 0.4935], ["C", 0.8333, 0.0, 0.4935], ["C", 0.6667, 0.1667, 0.4935], ["C", 0.8333, 0.5, 0.4935], ["C", 0.0, 0.8333, 0.4935], ["C", 0.0, 0.3333, 0.4935], ["Si", 0.1667, 0.6667, 0.4507], ["Si", 0.3333, 0.0, 0.4507], ["Si", 0.1667, 0.1667, 0.4507], ["Si", 0.3333, 0.5, 0.4507], ["Si", 0.5, 0.8333, 0.4507], ["Si", 0.5, 0.3333, 0.4507], ["Si", 0.6667, 0.6667, 0.4507], ["Si", 0.8333, 0.0, 0.4507], ["Si", 0.6667, 0.1667, 0.4507], ["Si", 0.8333, 0.5, 0.4507], ["Si", 0.0, 0.8333, 0.4507], ["Si", 0.0, 0.3333, 0.4507], ["C", 1.0, 0.5, 0.4365], ["C", 0.1667, 0.8333, 0.4365], ["C", 0.0, 0.0, 0.4365], ["C", 0.1667, 0.3333, 0.4365], ["C", 0.3333, 0.6667, 0.4365], ["C", 0.3333, 0.1667, 0.4365], ["C", 0.5, 0.5, 0.4365], ["C", 0.6667, 0.8333, 0.4365], ["C", 0.5, 1.0, 0.4365], ["C", 0.6667, 0.3333, 0.4365], ["C", 0.8333, 0.6667, 0.4365], ["C", 0.8333, 0.1667, 0.4365], ["Si", 1.0, 0.5, 0.3935], ["Si", 0.1667, 0.8333, 0.3935], ["Si", 0.0, 0.0, 0.3935], ["Si", 0.1667, 0.3333, 0.3935], ["Si", 0.3333, 0.6667, 0.3935], ["Si", 0.3333, 0.1667, 0.3935], ["Si", 0.5, 0.5, 0.3935], ["Si", 0.6667, 0.8333, 0.3935], ["Si", 0.5, 1.0, 0.3935], ["Si", 0.6667, 0.3333, 0.3935], ["Si", 0.8333, 0.6667, 0.3935], ["Si", 0.8333, 0.1667, 0.3935], ["C", 0.1667, 0.6667, 0.3792], ["C", 0.3333, 0.0, 0.3792], ["C", 0.1667, 0.1667, 0.3792], ["C", 0.3333, 0.5, 0.3792], ["C", 0.5, 0.8333, 0.3792], ["C", 0.5, 0.3333, 0.3792], ["C", 0.6667, 0.6667, 0.3792], ["C", 0.8333, 0.0, 0.3792], ["C", 0.6667, 0.1667, 0.3792], ["C", 0.8333, 0.5, 0.3792], ["C", 0.0, 0.8333, 0.3792], ["C", 0.0, 0.3333, 0.3792], ["H", 0.1667, 0.6667, 0.3549], ["H", 0.3333, 0.0, 0.3549], ["H", 0.1667, 0.1667, 0.3549], ["H", 0.3333, 0.5, 0.3549], ["H", 0.5, 0.8333, 0.3549], ["H", 0.5, 0.3333, 0.3549], ["H", 0.6667, 0.6667, 0.3549], ["H", 0.8333, 0.0, 0.3549], ["H", 0.6667, 0.1667, 0.3549], ["H", 0.8333, 0.5, 0.3549], ["H", 0.0, 0.8333, 0.3549], ["H", 0.0, 0.3333, 0.3549], ["Si", 0.9985, 0.502, 0.0017], ["Si", 0.1649, 0.8308, 0.9995], ["Si", 0.002, 0.0019, 0.0], ["Si", 0.1717, 0.3371, 0.0007], ["Si", 0.332, 0.6651, 0.9985], ["Si", 0.3355, 0.1668, 0.0001], ["Si", 0.5, 0.4999, 0.0001], ["Si", 0.6672, 0.8354, 0.9997], ["Si", 0.5003, 0.9971, 0.9995], ["Si", 0.6675, 0.3328, 0.9997], ["Si", 0.831, 0.6657, 0.0008], ["Si", 0.8394, 0.1716, 0.9989], ["C", 0.1672, 0.6673, 0.0142], ["C", 0.333, 0.9977, 0.0135], ["C", 0.1688, 0.1681, 0.0142], ["C", 0.335, 0.5022, 0.0144], ["C", 0.4988, 0.8318, 0.0139], ["C", 0.5018, 0.3335, 0.0142], ["C", 0.6663, 0.6679, 0.014], ["C", 0.8352, 0.0024, 0.0136], ["C", 0.6681, 0.1657, 0.0132], ["C", 0.8309, 0.4993, 0.0148], ["C", 0.0003, 0.8337, 0.014], ["C", 0.0037, 0.3368, 0.0145], ["Si", 0.1672, 0.6671, 0.0571], ["Si", 0.3332, 0.9993, 0.0569], ["Si", 0.1671, 0.167, 0.0572], ["Si", 0.3335, 0.5006, 0.0572], ["Si", 0.4996, 0.833, 0.0569], ["Si", 0.5005, 0.3334, 0.0571], ["Si", 0.6664, 0.667, 0.0571], ["Si", 0.8336, 0.0006, 0.0568], ["Si", 0.6668, 0.1662, 0.0567], ["Si", 0.8324, 0.4996, 0.0575], ["Si", 0.0002, 0.8336, 0.0571], ["Si", 0.0007, 0.3338, 0.0573], ["C", 0.1667, 0.5, 0.0713], ["C", 0.3333, 0.8333, 0.0713], ["C", 0.1667, 1.0, 0.0713], ["C", 0.3333, 0.3333, 0.0713], ["C", 0.5, 0.6667, 0.0713], ["C", 0.5, 0.1667, 0.0713], ["C", 0.6667, 0.5, 0.0713], ["C", 0.8333, 0.8333, 0.0713], ["C", 0.6667, 1.0, 0.0713], ["C", 0.8333, 0.3333, 0.0713], ["C", 0.0, 0.6667, 0.0713], ["C", 0.0, 0.1667, 0.0713], ["Si", 0.1667, 0.5, 0.1143], ["Si", 0.3333, 0.8333, 0.1143], ["Si", 0.1667, 1.0, 0.1143], ["Si", 0.3333, 0.3333, 0.1143], ["Si", 0.5, 0.6667, 0.1143], ["Si", 0.5, 0.1667, 0.1143], ["Si", 0.6667, 0.5, 0.1143], ["Si", 0.8333, 0.8333, 0.1143], ["Si", 0.6667, 1.0, 0.1143], ["Si", 0.8333, 0.3333, 0.1143], ["Si", 0.0, 0.6667, 0.1143], ["Si", 0.0, 0.1667, 0.1143], ["C", 0.1667, 0.6667, 0.1287], ["C", 0.3333, 0.0, 0.1287], ["C", 0.1667, 0.1667, 0.1287], ["C", 0.3333, 0.5, 0.1287], ["C", 0.5, 0.8333, 0.1287], ["C", 0.5, 0.3333, 0.1287], ["C", 0.6667, 0.6667, 0.1287], ["C", 0.8333, 0.0, 0.1287], ["C", 0.6667, 0.1667, 0.1287], ["C", 0.8333, 0.5, 0.1287], ["C", 0.0, 0.8333, 0.1287], ["C", 0.0, 0.3333, 0.1287], ["Si", 0.1667, 0.6667, 0.1715], ["Si", 0.3333, 0.0, 0.1715], ["Si", 0.1667, 0.1667, 0.1715], ["Si", 0.3333, 0.5, 0.1715], ["Si", 0.5, 0.8333, 0.1715], ["Si", 0.5, 0.3333, 0.1715], ["Si", 0.6667, 0.6667, 0.1715], ["Si", 0.8333, 0.0, 0.1715], ["Si", 0.6667, 0.1667, 0.1715], ["Si", 0.8333, 0.5, 0.1715], ["Si", 0.0, 0.8333, 0.1715], ["Si", 0.0, 0.3333, 0.1715], ["C", 1.0, 0.5, 0.1857], ["C", 0.1667, 0.8333, 0.1857], ["C", 0.0, 0.0, 0.1857], ["C", 0.1667, 0.3333, 0.1857], ["C", 0.3333, 0.6667, 0.1857], ["C", 0.3333, 0.1667, 0.1857], ["C", 0.5, 0.5, 0.1857], ["C", 0.6667, 0.8333, 0.1857], ["C", 0.5, 1.0, 0.1857], ["C", 0.6667, 0.3333, 0.1857], ["C", 0.8333, 0.6667, 0.1857], ["C", 0.8333, 0.1667, 0.1857], ["Si", 1.0, 0.5, 0.2287], ["Si", 0.1667, 0.8333, 0.2287], ["Si", 0.0, 0.0, 0.2287], ["Si", 0.1667, 0.3333, 0.2287], ["Si", 0.3333, 0.6667, 0.2287], ["Si", 0.3333, 0.1667, 0.2287], ["Si", 0.5, 0.5, 0.2287], ["Si", 0.6667, 0.8333, 0.2287], ["Si", 0.5, 1.0, 0.2287], ["Si", 0.6667, 0.3333, 0.2287], ["Si", 0.8333, 0.6667, 0.2287], ["Si", 0.8333, 0.1667, 0.2287], ["C", 0.1667, 0.6667, 0.243], ["C", 0.3333, 0.0, 0.243], ["C", 0.1667, 0.1667, 0.243], ["C", 0.3333, 0.5, 0.243], ["C", 0.5, 0.8333, 0.243], ["C", 0.5, 0.3333, 0.243], ["C", 0.6667, 0.6667, 0.243], ["C", 0.8333, 0.0, 0.243], ["C", 0.6667, 0.1667, 0.243], ["C", 0.8333, 0.5, 0.243], ["C", 0.0, 0.8333, 0.243], ["C", 0.0, 0.3333, 0.243], ["H", 0.1667, 0.6667, 0.2673], ["H", 0.3333, 0.0, 0.2673], ["H", 0.1667, 0.1667, 0.2673], ["H", 0.3333, 0.5, 0.2673], ["H", 0.5, 0.8333, 0.2673], ["H", 0.5, 0.3333, 0.2673], ["H", 0.6667, 0.6667, 0.2673], ["H", 0.8333, 0.0, 0.2673], ["H", 0.6667, 0.1667, 0.2673], ["H", 0.8333, 0.5, 0.2673], ["H", 0.0, 0.8333, 0.2673], ["H", 0.0, 0.3333, 0.2673], ["Hf", 0.4884, 0.0234, 0.7475], ["O", 0.8401, 0.6878, 0.66], ["N", 0.1428, 0.5017, 0.8463], ["Ta", 0.7494, 0.1128, 0.8727], ["O", 0.0083, 0.8056, 0.8367], ["Hf", 0.8128, 0.3448, 0.6907], ["O", 0.4876, 0.4913, 0.9636], ["O", 0.1454, 0.8127, 0.9614], ["N", 0.5912, 0.9069, 0.8901], ["Hf", 0.0299, 0.1842, 0.6889], ["O", 0.6724, 0.325, 0.9618], ["O", 0.1758, 0.2432, 0.9106], ["O", 0.318, 0.0387, 0.8389], ["O", 0.3649, 0.0078, 0.9057], ["O", 0.6607, 0.3801, 0.715], ["N", 0.334, 0.7977, 0.839], ["O", 0.607, 0.5226, 0.7756], ["O", 0.5068, 0.6864, 0.8423], ["O", 0.8495, 0.2739, 0.7836], ["O", 0.096, 0.654, 0.7899], ["O", 0.2788, 0.559, 0.7217], ["Hf", 0.1601, 0.5169, 0.6838], ["O", 0.6586, 0.3404, 0.6587], ["O", 0.1805, 0.3341, 0.9626], ["Hf", 0.8498, 0.8274, 0.691], ["N", 0.8726, 0.2002, 0.9604], ["O", 0.3725, 0.1292, 0.7388], ["N", 0.9739, 0.4903, 0.6622], ["O", 0.7962, 0.4619, 0.8964], ["O", 0.9659, 0.315, 0.7126], ["Hf", 0.6469, 0.7527, 0.7599], ["Hf", 0.4863, 0.1526, 0.935], ["Hf", 0.0126, 0.4434, 0.809], ["N", 0.3334, 0.857, 0.7224], ["Hf", 0.5941, 0.3847, 0.8746], ["O", 0.3469, 0.1646, 0.9633], ["Hf", 0.1432, 0.0692, 0.7504], ["N", 0.1591, 0.3471, 0.6615], ["O", 0.3604, 0.8757, 0.7821], ["Hf", 0.4386, 0.9874, 0.8658], ["N", 0.663, 0.1258, 0.7164], ["Hf", 0.5346, 0.3367, 0.7531], ["N", 0.1078, 0.169, 0.8382], ["Hf", 0.3652, 0.4284, 0.9267], ["O", 0.3183, 0.2784, 0.7771], ["O", 0.4745, 0.328, 0.912], ["Hf", 0.8336, 0.1233, 0.7525], ["O", 0.833, 0.0077, 0.709], ["Hf", 0.3032, 0.4365, 0.7531], ["N", 0.7327, 0.7934, 0.8021], ["Hf", 0.1498, 0.644, 0.9332], ["O", 0.4975, 0.9917, 0.9613], ["Hf", 0.6002, 0.5818, 0.82], ["O", 0.6829, 0.1741, 0.9136], ["N", 0.8202, 0.1732, 0.6614], ["O", 0.0476, 0.4446, 0.9131], ["N", 0.4291, 0.6477, 0.7734], ["Hf", 0.2928, 0.1993, 0.821], ["Hf", 0.5158, 0.8421, 0.8076], ["O", 0.5288, 0.651, 0.9113], ["Hf", 0.2448, 0.6775, 0.7554], ["O", 0.0355, 0.7227, 0.9049], ["O", 0.8317, 0.6672, 0.9635], ["Hf", 0.9414, 0.9617, 0.8156], ["Hf", 0.6951, 0.2333, 0.8186], ["O", 0.3176, 0.6652, 0.6589], ["O", 0.3052, 0.7208, 0.9008], ["O", 0.9937, 0.0114, 0.6601], ["O", 0.9159, 0.1503, 0.9], ["N", 0.356, 0.1985, 0.6637], ["Ta", 0.669, 0.0156, 0.683], ["O", 0.7108, 0.7095, 0.7211], ["N", 0.6353, 0.9489, 0.7647], ["O", 0.8402, 0.8383, 0.9077], ["O", 0.4348, 0.4056, 0.721], ["N", 0.6226, 0.023, 0.832], ["O", 0.8117, 0.9504, 0.8545], ["O", 0.1547, 0.9917, 0.7928], ["Ta", 0.6886, 0.7897, 0.8808], ["N", 0.9564, 0.0498, 0.7722], ["Ta", 0.0148, 0.1694, 0.9396], ["O", 0.1548, 0.2341, 0.726], ["Hf", 0.9071, 0.6251, 0.865], ["O", 0.5146, 0.5093, 0.6582], ["N", 0.715, 0.622, 0.8615], ["Hf", 0.5062, 0.8118, 0.9341], ["O", 0.3111, 0.4607, 0.8819], ["O", 0.6826, 0.8482, 0.6612], ["N", 0.8881, 0.2596, 0.8457], ["O", 0.1409, 0.4491, 0.7734], ["Hf", 0.1933, 0.8432, 0.8147], ["Hf", 0.8441, 0.3524, 0.9319], ["O", 0.9869, 0.5092, 0.9644], ["Ta", 0.1613, 0.8187, 0.7022], ["N", 0.0514, 0.9053, 0.717], ["Hf", 0.0903, 0.2981, 0.8701], ["N", 0.4752, 0.3732, 0.8367], ["O", 0.5661, 0.203, 0.7813], ["N", 0.3232, 0.6633, 0.9591], ["O", 0.0757, 0.6288, 0.718], ["N", 0.0081, 0.0071, 0.9601], ["O", 0.8466, 0.4769, 0.8287], ["Hf", 0.9692, 0.8173, 0.9373], ["O", 0.1708, 0.8366, 0.6596], ["Ta", 0.4995, 0.3597, 0.683], ["Ta", 0.3205, 0.6341, 0.8641], ["O", 0.5124, 0.9931, 0.6585], ["O", 0.6599, 0.8416, 0.9627], ["N", 0.6071, 0.2074, 0.8625]]}, "structure_after_r2scan": {"lattice_angstrom": [[9.228, 5.328, 0.0], [-9.228, 5.328, 0.0], [0.0, 0.0, 44.044]], "sites_fractional": [["Si", 0.9945, 0.4993, 0.6234], ["Si", 0.1669, 0.8339, 0.6222], ["Si", 0.0002, 0.0027, 0.6221], ["Si", 0.1659, 0.3357, 0.6226], ["Si", 0.3307, 0.6671, 0.6218], ["Si", 0.3354, 0.1708, 0.6245], ["Si", 0.5009, 0.5026, 0.6209], ["Si", 0.6675, 0.834, 0.6223], ["Si", 0.499, 0.9989, 0.6214], ["Si", 0.6649, 0.3354, 0.6207], ["Si", 0.8346, 0.6693, 0.6225], ["Si", 0.8324, 0.1703, 0.6214], ["C", 0.1637, 0.6665, 0.6081], ["C", 0.3335, 0.0021, 0.609], ["C", 0.1676, 0.1684, 0.6089], ["C", 0.3335, 0.5015, 0.608], ["C", 0.4999, 0.8325, 0.6081], ["C", 0.4993, 0.335, 0.6073], ["C", 0.668, 0.6694, 0.6081], ["C", 0.8328, 0.0019, 0.6081], ["C", 0.6648, 0.168, 0.6076], ["C", 0.8316, 0.5021, 0.6079], ["C", 0.0009, 0.836, 0.6084], ["C", 0.9991, 0.3352, 0.6078], ["Si", 0.1656, 0.6662, 0.5653], ["Si", 0.3333, 0.0006, 0.5655], ["Si", 0.1671, 0.1669, 0.5656], ["Si", 0.3331, 0.4999, 0.5651], ["Si", 0.5, 0.8327, 0.5651], ["Si", 0.4995, 0.3332, 0.5648], ["Si", 0.667, 0.6673, 0.5651], ["Si", 0.8333, 0.0004, 0.5651], ["Si", 0.6664, 0.167, 0.5648], ["Si", 0.8333, 0.5006, 0.5651], ["Si", 0.0003, 0.8337, 0.5653], ["Si", 0.9998, 0.3336, 0.5652], ["C", 0.1667, 0.5, 0.5509], ["C", 0.3333, 0.8333, 0.5509], ["C", 0.1667, 1.0, 0.5509], ["C", 0.3333, 0.3333, 0.5509], ["C", 0.5, 0.6667, 0.5509], ["C", 0.5, 0.1667, 0.5509], ["C", 0.6667, 0.5, 0.5509], ["C", 0.8333, 0.8333, 0.5509], ["C", 0.6667, 1.0, 0.5509], ["C", 0.8333, 0.3333, 0.5509], ["C", 0.0, 0.6667, 0.5509], ["C", 0.0, 0.1667, 0.5509], ["Si", 0.1667, 0.5, 0.5079], ["Si", 0.3333, 0.8333, 0.5079], ["Si", 0.1667, 1.0, 0.5079], ["Si", 0.3333, 0.3333, 0.5079], ["Si", 0.5, 0.6667, 0.5079], ["Si", 0.5, 0.1667, 0.5079], ["Si", 0.6667, 0.5, 0.5079], ["Si", 0.8333, 0.8333, 0.5079], ["Si", 0.6667, 1.0, 0.5079], ["Si", 0.8333, 0.3333, 0.5079], ["Si", 0.0, 0.6667, 0.5079], ["Si", 0.0, 0.1667, 0.5079], ["C", 0.1667, 0.6667, 0.4935], ["C", 0.3333, 0.0, 0.4935], ["C", 0.1667, 0.1667, 0.4935], ["C", 0.3333, 0.5, 0.4935], ["C", 0.5, 0.8333, 0.4935], ["C", 0.5, 0.3333, 0.4935], ["C", 0.6667, 0.6667, 0.4935], ["C", 0.8333, 0.0, 0.4935], ["C", 0.6667, 0.1667, 0.4935], ["C", 0.8333, 0.5, 0.4935], ["C", 0.0, 0.8333, 0.4935], ["C", 0.0, 0.3333, 0.4935], ["Si", 0.1667, 0.6667, 0.4507], ["Si", 0.3333, 0.0, 0.4507], ["Si", 0.1667, 0.1667, 0.4507], ["Si", 0.3333, 0.5, 0.4507], ["Si", 0.5, 0.8333, 0.4507], ["Si", 0.5, 0.3333, 0.4507], ["Si", 0.6667, 0.6667, 0.4507], ["Si", 0.8333, 0.0, 0.4507], ["Si", 0.6667, 0.1667, 0.4507], ["Si", 0.8333, 0.5, 0.4507], ["Si", 0.0, 0.8333, 0.4507], ["Si", 0.0, 0.3333, 0.4507], ["C", 1.0, 0.5, 0.4365], ["C", 0.1667, 0.8333, 0.4365], ["C", 0.0, 0.0, 0.4365], ["C", 0.1667, 0.3333, 0.4365], ["C", 0.3333, 0.6667, 0.4365], ["C", 0.3333, 0.1667, 0.4365], ["C", 0.5, 0.5, 0.4365], ["C", 0.6667, 0.8333, 0.4365], ["C", 0.5, 1.0, 0.4365], ["C", 0.6667, 0.3333, 0.4365], ["C", 0.8333, 0.6667, 0.4365], ["C", 0.8333, 0.1667, 0.4365], ["Si", 1.0, 0.5, 0.3935], ["Si", 0.1667, 0.8333, 0.3935], ["Si", 0.0, 0.0, 0.3935], ["Si", 0.1667, 0.3333, 0.3935], ["Si", 0.3333, 0.6667, 0.3935], ["Si", 0.3333, 0.1667, 0.3935], ["Si", 0.5, 0.5, 0.3935], ["Si", 0.6667, 0.8333, 0.3935], ["Si", 0.5, 1.0, 0.3935], ["Si", 0.6667, 0.3333, 0.3935], ["Si", 0.8333, 0.6667, 0.3935], ["Si", 0.8333, 0.1667, 0.3935], ["C", 0.1667, 0.6667, 0.3792], ["C", 0.3333, 0.0, 0.3792], ["C", 0.1667, 0.1667, 0.3792], ["C", 0.3333, 0.5, 0.3792], ["C", 0.5, 0.8333, 0.3792], ["C", 0.5, 0.3333, 0.3792], ["C", 0.6667, 0.6667, 0.3792], ["C", 0.8333, 0.0, 0.3792], ["C", 0.6667, 0.1667, 0.3792], ["C", 0.8333, 0.5, 0.3792], ["C", 0.0, 0.8333, 0.3792], ["C", 0.0, 0.3333, 0.3792], ["H", 0.1667, 0.6667, 0.3549], ["H", 0.3333, 0.0, 0.3549], ["H", 0.1667, 0.1667, 0.3549], ["H", 0.3333, 0.5, 0.3549], ["H", 0.5, 0.8333, 0.3549], ["H", 0.5, 0.3333, 0.3549], ["H", 0.6667, 0.6667, 0.3549], ["H", 0.8333, 0.0, 0.3549], ["H", 0.6667, 0.1667, 0.3549], ["H", 0.8333, 0.5, 0.3549], ["H", 0.0, 0.8333, 0.3549], ["H", 0.0, 0.3333, 0.3549], ["Si", 0.9978, 0.4993, 0.0018], ["Si", 0.1638, 0.8278, 0.9995], ["Si", 0.0005, 0.9983, 1.0], ["Si", 0.1711, 0.3342, 0.0007], ["Si", 0.3314, 0.6631, 0.9987], ["Si", 0.3352, 0.1639, 1.0], ["Si", 0.4989, 0.4965, 0.9999], ["Si", 0.6657, 0.8318, 0.9998], ["Si", 0.5, 0.9943, 0.0002], ["Si", 0.6667, 0.3299, 0.9999], ["Si", 0.83, 0.663, 0.0007], ["Si", 0.8386, 0.1682, 0.9992], ["C", 0.1662, 0.6648, 0.0143], ["C", 0.3321, 0.9952, 0.0135], ["C", 0.1681, 0.1653, 0.014], ["C", 0.3344, 0.4997, 0.0143], ["C", 0.4984, 0.8294, 0.0143], ["C", 0.5011, 0.331, 0.0142], ["C", 0.6652, 0.6648, 0.014], ["C", 0.8338, 0.9989, 0.0137], ["C", 0.6676, 0.1635, 0.0135], ["C", 0.8304, 0.4971, 0.0147], ["C", 0.9994, 0.831, 0.014], ["C", 0.0033, 0.3346, 0.0145], ["Si", 0.167, 0.6666, 0.0571], ["Si", 0.3328, 0.9987, 0.0568], ["Si", 0.167, 0.1664, 0.057], ["Si", 0.3333, 0.5002, 0.0571], ["Si", 0.4994, 0.8324, 0.057], ["Si", 0.5004, 0.333, 0.057], ["Si", 0.6661, 0.6663, 0.057], ["Si", 0.8332, 0.9998, 0.0568], ["Si", 0.6669, 0.1659, 0.0568], ["Si", 0.8322, 0.4992, 0.0574], ["Si", 0.0, 0.8332, 0.0571], ["Si", 0.0008, 0.3336, 0.0572], ["C", 0.1667, 0.5, 0.0713], ["C", 0.3333, 0.8333, 0.0713], ["C", 0.1667, 1.0, 0.0713], ["C", 0.3333, 0.3333, 0.0713], ["C", 0.5, 0.6667, 0.0713], ["C", 0.5, 0.1667, 0.0713], ["C", 0.6667, 0.5, 0.0713], ["C", 0.8333, 0.8333, 0.0713], ["C", 0.6667, 1.0, 0.0713], ["C", 0.8333, 0.3333, 0.0713], ["C", 0.0, 0.6667, 0.0713], ["C", 0.0, 0.1667, 0.0713], ["Si", 0.1667, 0.5, 0.1143], ["Si", 0.3333, 0.8333, 0.1143], ["Si", 0.1667, 1.0, 0.1143], ["Si", 0.3333, 0.3333, 0.1143], ["Si", 0.5, 0.6667, 0.1143], ["Si", 0.5, 0.1667, 0.1143], ["Si", 0.6667, 0.5, 0.1143], ["Si", 0.8333, 0.8333, 0.1143], ["Si", 0.6667, 1.0, 0.1143], ["Si", 0.8333, 0.3333, 0.1143], ["Si", 0.0, 0.6667, 0.1143], ["Si", 0.0, 0.1667, 0.1143], ["C", 0.1667, 0.6667, 0.1287], ["C", 0.3333, 0.0, 0.1287], ["C", 0.1667, 0.1667, 0.1287], ["C", 0.3333, 0.5, 0.1287], ["C", 0.5, 0.8333, 0.1287], ["C", 0.5, 0.3333, 0.1287], ["C", 0.6667, 0.6667, 0.1287], ["C", 0.8333, 0.0, 0.1287], ["C", 0.6667, 0.1667, 0.1287], ["C", 0.8333, 0.5, 0.1287], ["C", 0.0, 0.8333, 0.1287], ["C", 0.0, 0.3333, 0.1287], ["Si", 0.1667, 0.6667, 0.1715], ["Si", 0.3333, 0.0, 0.1715], ["Si", 0.1667, 0.1667, 0.1715], ["Si", 0.3333, 0.5, 0.1715], ["Si", 0.5, 0.8333, 0.1715], ["Si", 0.5, 0.3333, 0.1715], ["Si", 0.6667, 0.6667, 0.1715], ["Si", 0.8333, 0.0, 0.1715], ["Si", 0.6667, 0.1667, 0.1715], ["Si", 0.8333, 0.5, 0.1715], ["Si", 0.0, 0.8333, 0.1715], ["Si", 0.0, 0.3333, 0.1715], ["C", 1.0, 0.5, 0.1857], ["C", 0.1667, 0.8333, 0.1857], ["C", 0.0, 0.0, 0.1857], ["C", 0.1667, 0.3333, 0.1857], ["C", 0.3333, 0.6667, 0.1857], ["C", 0.3333, 0.1667, 0.1857], ["C", 0.5, 0.5, 0.1857], ["C", 0.6667, 0.8333, 0.1857], ["C", 0.5, 1.0, 0.1857], ["C", 0.6667, 0.3333, 0.1857], ["C", 0.8333, 0.6667, 0.1857], ["C", 0.8333, 0.1667, 0.1857], ["Si", 1.0, 0.5, 0.2287], ["Si", 0.1667, 0.8333, 0.2287], ["Si", 0.0, 0.0, 0.2287], ["Si", 0.1667, 0.3333, 0.2287], ["Si", 0.3333, 0.6667, 0.2287], ["Si", 0.3333, 0.1667, 0.2287], ["Si", 0.5, 0.5, 0.2287], ["Si", 0.6667, 0.8333, 0.2287], ["Si", 0.5, 1.0, 0.2287], ["Si", 0.6667, 0.3333, 0.2287], ["Si", 0.8333, 0.6667, 0.2287], ["Si", 0.8333, 0.1667, 0.2287], ["C", 0.1667, 0.6667, 0.243], ["C", 0.3333, 0.0, 0.243], ["C", 0.1667, 0.1667, 0.243], ["C", 0.3333, 0.5, 0.243], ["C", 0.5, 0.8333, 0.243], ["C", 0.5, 0.3333, 0.243], ["C", 0.6667, 0.6667, 0.243], ["C", 0.8333, 0.0, 0.243], ["C", 0.6667, 0.1667, 0.243], ["C", 0.8333, 0.5, 0.243], ["C", 0.0, 0.8333, 0.243], ["C", 0.0, 0.3333, 0.243], ["H", 0.1667, 0.6667, 0.2673], ["H", 0.3333, 0.0, 0.2673], ["H", 0.1667, 0.1667, 0.2673], ["H", 0.3333, 0.5, 0.2673], ["H", 0.5, 0.8333, 0.2673], ["H", 0.5, 0.3333, 0.2673], ["H", 0.6667, 0.6667, 0.2673], ["H", 0.8333, 0.0, 0.2673], ["H", 0.6667, 0.1667, 0.2673], ["H", 0.8333, 0.5, 0.2673], ["H", 0.0, 0.8333, 0.2673], ["H", 0.0, 0.3333, 0.2673], ["Hf", 0.4803, 0.0062, 0.7467], ["O", 0.8392, 0.6823, 0.6597], ["N", 0.1423, 0.4826, 0.8458], ["Ta", 0.7512, 0.1001, 0.8723], ["O", 0.0058, 0.7897, 0.8363], ["Hf", 0.8162, 0.3437, 0.6912], ["O", 0.4866, 0.4854, 0.9635], ["O", 0.1439, 0.8073, 0.9615], ["N", 0.589, 0.8938, 0.8896], ["Hf", 0.0272, 0.1769, 0.6886], ["O", 0.6719, 0.3192, 0.962], ["O", 0.1771, 0.2326, 0.9107], ["O", 0.3163, 0.02, 0.8395], ["O", 0.3679, 0.991, 0.907], ["O", 0.6601, 0.3715, 0.7156], ["N", 0.3338, 0.7807, 0.8389], ["O", 0.6061, 0.5106, 0.7749], ["O", 0.5043, 0.6684, 0.8425], ["O", 0.8405, 0.2533, 0.7844], ["O", 0.0927, 0.636, 0.7908], ["O", 0.2746, 0.544, 0.722], ["Hf", 0.1636, 0.5104, 0.6836], ["O", 0.6618, 0.3384, 0.6588], ["O", 0.1803, 0.3287, 0.9625], ["Hf", 0.8459, 0.8195, 0.6906], ["N", 0.8732, 0.1933, 0.9608], ["O", 0.3678, 0.1146, 0.7385], ["N", 0.9788, 0.4897, 0.6623], ["O", 0.7945, 0.4477, 0.8961], ["O", 0.9661, 0.3076, 0.7121], ["Hf", 0.6402, 0.7321, 0.7594], ["Hf", 0.4875, 0.1426, 0.9354], ["Hf", 0.007, 0.4238, 0.8092], ["N", 0.3169, 0.839, 0.7226], ["Hf", 0.594, 0.3671, 0.8745], ["O", 0.3485, 0.1598, 0.9631], ["Hf", 0.1391, 0.0512, 0.75], ["N", 0.1585, 0.3402, 0.6614], ["O", 0.357, 0.8582, 0.7817], ["Hf", 0.4375, 0.9687, 0.8666], ["N", 0.6601, 0.117, 0.7165], ["Hf", 0.5302, 0.3218, 0.753], ["N", 0.1109, 0.1523, 0.8384], ["Hf", 0.3664, 0.4159, 0.9265], ["O", 0.316, 0.264, 0.7769], ["O", 0.4746, 0.3153, 0.9116], ["Hf", 0.8294, 0.1057, 0.753], ["O", 0.8325, 0.0001, 0.7087], ["Hf", 0.2956, 0.4188, 0.7532], ["N", 0.7276, 0.7768, 0.802], ["Hf", 0.1477, 0.6346, 0.9332], ["O", 0.4985, 0.9864, 0.9622], ["Hf", 0.5986, 0.5656, 0.8199], ["O", 0.685, 0.1637, 0.9148], ["N", 0.8208, 0.1705, 0.6615], ["O", 0.0471, 0.4309, 0.9142], ["N", 0.4221, 0.6299, 0.7736], ["Hf", 0.2935, 0.1793, 0.8201], ["Hf", 0.5145, 0.8264, 0.8076], ["O", 0.5267, 0.6412, 0.9114], ["Hf", 0.236, 0.6595, 0.7556], ["O", 0.0326, 0.7103, 0.9052], ["O", 0.8314, 0.6644, 0.9635], ["Hf", 0.9384, 0.9433, 0.8161], ["Hf", 0.6855, 0.2195, 0.8184], ["O", 0.3179, 0.6602, 0.6588], ["O", 0.3021, 0.7049, 0.9005], ["O", 0.9915, 0.0052, 0.6598], ["O", 0.9167, 0.1344, 0.8997], ["N", 0.3575, 0.195, 0.6632], ["Ta", 0.6694, 0.0112, 0.6827], ["O", 0.704, 0.6973, 0.7196], ["N", 0.63, 0.9299, 0.7631], ["O", 0.8363, 0.823, 0.9076], ["O", 0.4302, 0.3903, 0.7211], ["N", 0.6201, 0.0107, 0.8309], ["O", 0.8083, 0.9349, 0.8544], ["O", 0.1565, 0.9771, 0.7924], ["Ta", 0.6833, 0.7721, 0.8809], ["N", 0.9544, 0.0335, 0.7728], ["Ta", 0.0142, 0.1634, 0.9397], ["O", 0.1471, 0.2154, 0.7261], ["Hf", 0.9047, 0.6121, 0.865], ["O", 0.5143, 0.5043, 0.6585], ["N", 0.7114, 0.606, 0.8614], ["Hf", 0.5039, 0.8069, 0.9343], ["O", 0.3158, 0.4453, 0.8811], ["O", 0.6804, 0.8434, 0.6607], ["N", 0.8887, 0.2452, 0.8457], ["O", 0.132, 0.4279, 0.7734], ["Hf", 0.1932, 0.828, 0.8145], ["Hf", 0.8421, 0.3446, 0.9324], ["O", 0.986, 0.5043, 0.9644], ["Ta", 0.1449, 0.7934, 0.7016], ["N", 0.0429, 0.8863, 0.7172], ["Hf", 0.0919, 0.2811, 0.8698], ["N", 0.4868, 0.3499, 0.8343], ["O", 0.5587, 0.1842, 0.7807], ["N", 0.3227, 0.6624, 0.9594], ["O", 0.0626, 0.6056, 0.7195], ["N", 0.0058, 0.001, 0.9601], ["O", 0.8439, 0.4621, 0.8295], ["Hf", 0.9701, 0.8116, 0.9373], ["O", 0.1691, 0.8331, 0.6594], ["Ta", 0.5004, 0.3537, 0.6829], ["Ta", 0.3173, 0.6163, 0.864], ["O", 0.5129, 0.9909, 0.6585], ["O", 0.656, 0.8344, 0.9628], ["N", 0.6067, 0.1879, 0.8637]]}, "definitions": "The barrier for holes is the channel's valence edge less the insulator's, and that for electrons is the insulator's conduction edge less the channel's. By our own rule, the glass's valence edge passes over one filled level for every 20 anions, which in oxides usually puts it 0.2 to 0.7 eV under the highest, and with nitrogen can put it further. Its conduction edge passes over up to as many empty levels that are spread over fewer than ten atoms.", "run_times": ["r²SCAN and HSE06 on the channel's crystal (8 atoms): 8 s on 16 vCPUs (Intel Xeon).", "melt, quench and vibrations of the glass with PET-MAD, 6 runs (99 atoms): 2,297 to 2,352 s each on 4 vCPUs (AMD EPYC).", "r²SCAN relaxation of the glass in the DFT code, 6 runs (99 atoms): 277 to 513 s each on 16 vCPUs (Intel Xeon).", "levels of the glass in the DFT code, once with HSE06 and twice with dielectric-dependent PBE0, 6 runs (99 atoms): 551 to 1,464 s each on 16 vCPUs (Intel Xeon).", "melt and quench of the insulator on the channel with PET-MAD, 10 runs (277 atoms): 806 to 3,951 s each on 16 vCPUs (AMD EPYC, Intel Xeon).", "r²SCAN relaxation of the stack in the DFT code, 10 runs (373 atoms): 247 to 814 s each on 16 vCPUs (Intel Xeon)."]}